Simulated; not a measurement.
{"formula": "Bi4Cu3V2O14", "space_group": "P-1", "property": "electric field gradients and quadrupole couplings", "method": {"name": "r²SCAN", "program": "dft", "known_error": "In our tests on 74 crystals, none a known magnet or with a U, 83 quadrupole couplings lay typically 10% from the measured ones, but small ones can be far off, and in four salts with nearly degenerate d orbitals Fe's Mössbauer splittings were mostly 1.6 to 3 times too large."}, "notes": ["The gradients are for atoms at rest. Vzz is the tensor's principal value of largest size. A coupling is the size of eQVzz/h, for the isotope's tabulated quadrupole moment Q (Stone, IAEA, INDC(NDS)-0833, 2021, and for Bi arXiv:2503.19488). A site's number counts its element's sites in the structure's order. The gradients are calculated with harder PAW data than usual, which can change the gradients at elements other than Bi by about a tenth.", "Spin–orbit coupling is left out, which can move the gradients at and beside Bi. In our tests it moved some heavy elements' by next to nothing, and Bi's in Bi₂Se₃ by over half.", "The gradients are those of the magnetic state, whose order, uneven filling of the orbitals or slight distortion can give a site a gradient or an asymmetry that the structure's symmetry forbids. Where it makes a site's atoms differ, the largest is given. An NQR line leaves out the hyperfine field of that order, which would split it.", "The remaining notes are on the crystal's structure and ground state.", "r²SCAN can choose the wrong magnetic order, or give one to a crystal that really has none."], "caution": "Some of these results are doubtful; see the notes after them.", "structure": {"cell": {"a": 5.308, "b": 7.96, "c": 8.069, "alpha": 74.56, "beta": 89.75, "gamma": 70.69}, "sites": [["Bi", "2i", 0.1117, 0.7946, 0.6988], ["Bi", "2i", 0.4337, 0.1544, 0.6388], ["Cu", "1a", 0, 0, 0], ["Cu", "2i", 0.3605, 0.2224, 0.0203], ["V", "2i", 0.2552, 0.5722, 0.2486], ["O", "2i", 0.0082, 0.343, 0.9035], ["O", "2i", 0.195, 0.6846, 0.4058], ["O", "2i", 0.2201, 0.0463, 0.1661], ["O", "2i", 0.2474, 0.9989, 0.5045], ["O", "2i", 0.2921, 0.9251, 0.8581], ["O", "2i", 0.3374, 0.3346, 0.3333], ["O", "2i", 0.4714, 0.3906, 0.8458]], "relaxed_in": "r²SCAN", "starting_structure": "a measured one from the Crystallography Open Database"}, "values": {"sites": {"Bi1": {"Vzz_1e21_V_per_m2": -34.1, "asymmetry": 0.16, "Vzz_axis": "along b", "isotope": "209Bi", "quadrupole_coupling_size_MHz": 348, "highest_NQR_line_MHz": 57.8}, "Bi2": {"Vzz_1e21_V_per_m2": -27.4, "asymmetry": 0.74, "Vzz_axis": "at 26° to its shortest bond (to O)", "isotope": "209Bi", "quadrupole_coupling_size_MHz": 279, "highest_NQR_line_MHz": 44.4}, "Cu1": {"Vzz_1e21_V_per_m2": -8.96, "asymmetry": 0.15, "isotope": "63Cu", "quadrupole_coupling_size_MHz": 47.7, "highest_NQR_line_MHz": 23.9}, "Cu2": {"Vzz_1e21_V_per_m2": -5.5, "asymmetry": 0.12, "isotope": "63Cu", "quadrupole_coupling_size_MHz": 29.3, "highest_NQR_line_MHz": 14.7}, "V": {"Vzz_1e21_V_per_m2": 1.7, "asymmetry": 0.23, "isotope": "51V", "quadrupole_coupling_size_MHz": 2.13, "highest_NQR_line_MHz": 0.455}, "O1": {"Vzz_1e21_V_per_m2": 4.17, "asymmetry": 0.1, "isotope": "17O", "quadrupole_coupling_size_MHz": 2.58, "highest_NQR_line_MHz": 0.774}, "O2": {"Vzz_1e21_V_per_m2": -2.15, "asymmetry": 0.3, "isotope": "17O", "quadrupole_coupling_size_MHz": 1.33, "highest_NQR_line_MHz": 0.392}, "O3": {"Vzz_1e21_V_per_m2": -1.16, "asymmetry": 0.88, "isotope": "17O", "quadrupole_coupling_size_MHz": 0.715, "highest_NQR_line_MHz": 0.193}, "O4": {"Vzz_1e21_V_per_m2": -1.62, "asymmetry": 0.16, "isotope": "17O", "quadrupole_coupling_size_MHz": 1.0, "highest_NQR_line_MHz": 0.299}, "O5": {"Vzz_1e21_V_per_m2": -2.71, "asymmetry": 1.0, "isotope": "17O", "quadrupole_coupling_size_MHz": 1.68, "highest_NQR_line_MHz": 0.445}, "O6": {"Vzz_1e21_V_per_m2": 1.59, "asymmetry": 0.68, "isotope": "17O", "quadrupole_coupling_size_MHz": 0.986, "highest_NQR_line_MHz": 0.275}, "O7": {"Vzz_1e21_V_per_m2": 4.28, "asymmetry": 0.37, "isotope": "17O", "quadrupole_coupling_size_MHz": 2.65, "highest_NQR_line_MHz": 0.774}}}, "ground_state": {"method": "r²SCAN", "program": "dft", "energy_above_hull_meV_per_atom": 0, "magnetic_order": "antiferromagnetic"}, "notes_on_the_results": {"notes": ["By Löwdin's projections, Bi1's p orbital along the axis of Vzz holds 0.61 electrons, and the two across it 0.50 each on average; Bi2's p orbital along the axis of Vzz holds 0.59 electrons, and the two across it 0.51 each on average. These counts move charge from anions to cations, so they compare only between sites with like neighbours, and to about 0.03 electron. In our tests an imbalance of under 0.2 electron followed the gradient poorly.", "Where the asymmetry is near 1, Vzz's sign and axis say little.", "The remaining notes are on the crystal's structure and ground state.", "Without a U, the gap in r²SCAN of a compound with moments on an open d shell can be several times too narrow."]}, "run_times": {"this_property": ["r²SCAN single point with electric field gradients (46 atoms, 64 k-points, spin-polarised, 800 eV cutoff): 3.8 min on 16 vCPUs (AMD EPYC).", "r²SCAN single point (46 atoms, 64 k-points, spin-polarised): 99 s on 16 vCPUs (AMD EPYC).", "Together these used 88 vCPU-minutes."]}}